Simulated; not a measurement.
{"material": "amorphous Sb₂₉Te₇₁", "nominal_atomic_percent": {"Sb": 29.0, "Te": 71.0}, "how_its_cells_were_made": "A learned potential (a NEP) cooled 6 melts of about 100 atoms (starting temperature 1200 K) at 0.7 to 2.1 K/ps, under 0.3 GPa, and another, PET-MAD, annealed them. VASP, in r²SCAN+rVV10 without spin, then relaxed each glass's atoms and volume at 0 K. The melts were cooled under a load, which was chosen to bring six trial glasses near their measured densities. So fast a quench leaves more disorder than a real glass has, and the composition may really crystallise or unmix.", "cell": "Number 2 of 6. One cell's values scatter about the glass's.", "atoms_in_the_cell": {"Sb": 30, "Te": 73}, "structure": {"method": "A learned potential's quench, last relaxed in r²SCAN+rVV10 by our DFT code.", "cubic_cell_side_angstrom": 15.496, "positions_angstrom": {"Sb": [[15.29, 0.06, 1.63], [15.29, 11.49, 5.91], [9.08, 10.73, 15.48], [11.55, 7.01, 7.1], [5.33, 12.54, 11.34], [13.63, 2.58, 7.9], [1.71, 7.8, 4.01], [15.25, 4.02, 0.08], [6.98, 6.26, 10.26], [2.23, 10.15, 10.08], [9.52, 12.17, 7.58], [15.46, 4.68, 10.97], [5.06, 4.47, 7.25], [6.69, 0.13, 14.13], [8.85, 10.41, 11.5], [11.55, 7.03, 0.2], [2.12, 2.63, 3.3], [9.54, 13.86, 1.58], [15.07, 7.88, 13.61], [11.2, 14.84, 5.03], [2.08, 11.21, 1.66], [9.85, 5.41, 3.47], [9.7, 3.13, 6.77], [7.61, 9.98, 7.51], [4.05, 8.9, 13.51], [2.31, 1.45, 8.66], [8.26, 4.07, 0.13], [11.78, 13.12, 11.99], [3.77, 10.38, 6.29], [13.49, 12.54, 2.36]], "Te": [[14.49, 14.17, 4.46], [3.01, 4.14, 9.18], [14.56, 10.17, 3.48], [0.13, 1.9, 10.69], [5.76, 15.1, 8.41], [13.9, 6.97, 8.93], [5.25, 6.06, 3.45], [7.85, 6.52, 1.76], [0.5, 1.58, 6.48], [8.07, 2.49, 2.69], [8.8, 8.57, 13.78], [13.07, 4.14, 12.33], [6.65, 1.44, 11.65], [12.42, 13.98, 14.64], [2.78, 11.61, 12.47], [12.49, 6.87, 12.67], [7.02, 14.66, 2.72], [3.29, 2.38, 13.78], [1.02, 8.79, 6.54], [14.85, 10.14, 10.14], [2.35, 12.6, 5.34], [5.36, 6.43, 14.33], [11.48, 7.72, 3.19], [2.86, 5.43, 5.09], [0.19, 1.27, 14.39], [15.18, 14.15, 8.74], [2.52, 0.02, 2.13], [11.94, 10.54, 0.22], [12.26, 10.0, 6.3], [2.39, 4.39, 1.04], [12.92, 10.17, 13.18], [6.21, 12.02, 3.18], [3.91, 13.0, 8.96], [4.79, 5.16, 11.99], [14.34, 7.17, 0.77], [4.1, 12.52, 0.1], [10.45, 12.2, 3.66], [8.39, 15.32, 5.69], [5.32, 2.1, 0.17], [12.87, 1.17, 14.18], [9.45, 8.14, 9.32], [12.11, 2.31, 5.43], [1.28, 5.41, 13.42], [11.46, 10.49, 8.86], [12.18, 0.28, 11.04], [9.26, 1.25, 14.56], [8.37, 8.99, 5.02], [2.13, 8.71, 0.19], [2.88, 7.55, 10.88], [4.49, 1.12, 6.54], [9.3, 0.72, 8.22], [15.05, 5.05, 7.25], [8.57, 6.37, 5.9], [11.13, 0.5, 2.47], [13.32, 6.15, 4.94], [8.36, 13.22, 9.9], [14.81, 2.71, 2.92], [8.94, 5.22, 12.62], [6.12, 9.83, 10.94], [3.94, 0.51, 11.82], [11.17, 4.5, 8.71], [11.13, 4.24, 0.62], [0.15, 12.69, 0.23], [6.1, 12.18, 5.94], [7.25, 3.76, 9.01], [4.21, 9.13, 3.72], [5.81, 10.41, 15.28], [9.59, 2.64, 12.05], [5.34, 7.2, 8.02], [12.42, 14.81, 8.42], [14.82, 12.78, 11.11], [8.87, 12.64, 13.37], [5.57, 3.2, 3.66]]}}, "density": {"method": "The volume that VASP's r²SCAN+rVV10 gave after the learned potential's quench.", "known_error": "It was about 4% under the measured density in 32 chalcogenide glasses and films.", "g_per_cm3": 5.79}, "thermal_conductivity": {"method": "Calculated by the harmonic theory of Allen and Feldman, in r²SCAN+rVV10 without spin, by our plane-wave PAW DFT code. That relaxed the cell's atoms again at its volume, to 0.003 eV/Å, and found its force constants by perturbation theory, at 300 eV and Γ. They were interpolated to 4×4×4 wavevectors. The long-ranged forces of the Born charges are left out in this cell, where the filled and empty levels at that k-point, which may be a defect's, lie within 0.5 eV, and the levels there are smeared by 0.05 eV. A mode's diffusivity sums its couplings to the others by the heat flux, and we gave that sum's delta function a Gaussian's standard deviation of 0.24 meV, which is four spacings of the lower half of the modes. The modes have Bose–Einstein statistics, and the structure is frozen at every temperature. Anharmonicity, the long free paths of sound waves, any electrons' heat and a film's interfaces are left out.", "known_error": "It usually reads low, and it failed its check on changes. For about 35 chalcogenide glasses and films at room temperature, it gave a median of about 0.75 of the measured value, and 0.6 to 1.15 for eight in ten. Most bulk selenides read about 0.7, as did Ge₂Sb₂Te₅, the best-measured film, while one laboratory's films and two Te-rich glasses mostly read high. It followed the changes among bulk Ge–Ga–Se glasses, but among like tellurides it did worse than assuming none. Other temperatures are unchecked, and many such glasses soften or crystallise below 600 K.", "at_300_k_w_per_m_k": 0.135, "along_x_y_and_z_at_300_k_w_per_m_k": [0.142, 0.139, 0.123], "by_temperature_w_per_m_k": {"100 K": 0.127, "150 K": 0.132, "200 K": 0.133, "250 K": 0.134, "300 K": 0.135, "400 K": 0.135, "500 K": 0.135, "600 K": 0.136}}, "notes_on_the_results": {"remarks": ["4 of the 6 melts showed Bragg peaks at first, and ended amorphous only when cooled again, faster."]}, "run_times": ["r²SCAN+rVV10 relaxation, perturbation theory and Allen–Feldman sums in our DFT code (103 atoms): 3,397 s on 16 vCPUs (AMD EPYC)."]}